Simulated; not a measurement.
{"formula": "CsIO3", "space_group": "R3m", "property": "relaxed structure and ground state", "method": {"name": "r²SCAN", "program": "dft", "spin_orbit_shift_from": {"band gap": "r²SCAN+SOC", "formation energy": "r²SCAN+SOC"}, "in_general": "The crystal is relaxed with density functional theory in a plane-wave PAW code, using r²SCAN, a meta-GGA functional, with spin. DFT starts from a learned potential's guess (PET-MAD or PET-OMat) where that lies near the starting structure, and from the starting structure too where the guess goes far. A few collinear magnetic orders are tried wherever a moment survives, and the relaxation keeps the starting symmetry unless such an order lowers it. All this is at 0 K, for perfectly ordered crystals, without zero-point energy, spin–orbit coupling, a Hubbard U or long-range dispersion forces."}, "values": {"volume_Å3_per_atom": 20.63, "density_g_per_cm3": 4.96, "formation_energy_eV_per_atom": -1.021, "cohesive_energy_eV_per_atom": 3.11, "band_gap_eV": 3.51, "least_direct_gap_eV": 3.51, "formation_energy_with_spin_orbit_eV_per_atom": -1.009, "band_gap_with_spin_orbit_eV": 3.31, "magnetic_order": "none"}, "structure": {"cell": {"a": 6.632, "c": 8.122}, "sites": [["Cs", "3a", 0, 0, 0], ["I", "3a", 0, 0, 0.4823], ["O", "9b", 0.1399, 0.8601, 0.3787]], "relaxed_in": "r²SCAN", "starting_structure": "a calculated one from the Open Quantum Materials Database", "before_relaxation": {"space_group": "R3m", "cell": {"a": 6.53, "c": 8.004}, "sites": [["Cs", "3a", 0, 0, 0], ["I", "3a", 0, 0, 0.4803], ["O", "9b", 0.1435, 0.8565, 0.373]]}}, "notes_on_the_results": {"notes": ["Relaxed CsIO₃: space group R3m, 5 atoms in the primitive cell, 20.63 Å³ per atom, 4.96 g/cm³", "Neighbours: Cs has 12 O (3 at 3.23, 6 at 3.35 and 3 at 3.47 Å) [CsO₁₂ cuboctahedron]. I has 3 O at 1.81 Å [IO₃ trigonal pyramid]. O has 1 I at 1.81 Å and 4 Cs (1 at 3.23, 2 at 3.35 and 1 at 3.47 Å).", "Formation energy: −1.021 eV per atom, from bcc Cs (space group Im-3m), solid I₂ (space group Cmce) and O₂ molecules.", "Magnetism: no moments survive from a start with parallel spins.", "Band gap (r²SCAN): 3.51 eV, direct, at the zone-boundary point k = (0, 1, 0.5). Here k is in the reciprocal axes of the conventional cell.", "Band gap in r²SCAN, with spin–orbit coupling: 3.31 eV, against 3.51 eV without it. With it the gap is direct, or nearly so.", "In r²SCAN the coupling raises the formation energy by 0.012 eV per atom, to −1.009."]}, "run_times": {"this_calculation": ["r²SCAN single point, 3 runs (5 atoms): from 6 s (108 k-points, spin-polarised) to 10 s (500 k-points) on 4 vCPUs (AMD EPYC), summing to 22 s.", "r²SCAN relaxation (5 atoms, 108 k-points, 5 steps): 7 s on 4 vCPUs (AMD EPYC).", "r²SCAN single point with band energies, 2 runs (5 atoms, 108 k-points): 6 s (bands at 17 k-points) and 10 s (bands at 69 k-points) on 4 vCPUs (AMD EPYC).", "r²SCAN+SOC single point with band energies (5 atoms, 54 k-points, bands at 7 k-points): 10 s on 4 vCPUs (AMD EPYC).", "r²SCAN+SOC single point with band energies (5 atoms, 54 k-points, with a search for the band edges over many further k-points): 7 s on 16 vCPUs (AMD EPYC).", "Together these used 5.5 vCPU-minutes."]}}